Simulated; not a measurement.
{"step": "cyclo[CH(SiCl3)CHCHCHCH]* → (Cp)* + SiCl3*", "abbreviations": {"Cp": "cyclopentadienyl, C5H5"}, "face": "C49-TiSi₂(021)", "about": "Part of a network of reactions for the thermal atomic layer deposition of TiSi2 on itself. The slab was cut from the crystal at rev-vdW-DF2's lattice (a = 3.537, b = 13.585, c = 3.572 Å), and is 8.6 Å thick, with its lowest 56% of atoms held and Si outermost. In rev-vdW-DF2 it had the lowest surface energy, by only 0.1%, of 34 endings of 9 low-index faces that aren't polar, each in its smallest cell, at chemical potentials midway between those of the film's equilibria with its two neighbouring solids. In rev-vdW-DF2's tests of this slab with Cl, CO and an adatom, a finer k-mesh than the energies' moved an energy of adsorption by up to 0.010 eV (0.7%), a wider cell (where the site was the same) by 0.01 eV (0.8%), and more held layers by 0.04 eV (3.3%), where the percentages are of those energies' mean size. By rev-vdW-DF2's static energies this ending would take up more Si even at the film's Si-poor limit, so a lone fragment here binds to a face that would probably be partly covered. The solid TiSi2 of a cycle's reactions is the usual form, against which this one's static energy is -0.015 eV an atom in rev-vdW-DF2. The film is taken to be this form of the crystal, though it may grow in another, or be amorphous.", "method": "Plane-wave PAW DFT in our DFT code. rev-vdW-DF2 made the structures and vibrations, from starts that learned potentials proposed, and r²SCAN+rVV10, optB88-vdW and RPBE are single points on those structures. optB88-vdW is close kin to rev-vdW-DF2, so their agreement shows little, and RPBE has no dispersion, so it binds large fragments too weakly. A star marks what is adsorbed. Each fragment is alone in its cell on a clean face, where a film that grows is crowded and rough. Energies are electronic, with no zero-point energy unless they say so. The slab is Ti30Si60, with its lowest 50 atoms held, in a cell of 1.36 nm² by 27.5 Å, with a dipole correction. Its k-mesh is 2×2 shifted for structures and 3×3 for energies, which are extrapolated from a Gaussian smearing of 0.2 eV. Each energy had a search for lower electronic states. rev-vdW-DF2's also tested for a magnet, and the other methods have spin only where it found one. Wavenumbers are with the slab held still, so by the reduced mass the stretch of a bond to one of its atoms is too low, by up to about half where that atom is much the lighter. Reactants and products are each at their lowest found, and apart, from runs that aren't among those timed here. For a metal complex that any cycle doses, a whole silane, H2, O2, O3 and N2O, that is only among the forms in which it lands from the gas. Free molecules and solids were relaxed in rev-vdW-DF2 too, in cells and meshes of their own, and each method has one cutoff for them and the slab. Atoms count as bonded within 1.22 times the sum of their covalent radii plus 0.1 Å, and hollows of different stacking aren't told apart.", "search": "The learned potential PET-MAD began 18 scans and 40 guesses with the bonds half made, and refined the lowest, which it also tried at 24 other places. Another learned potential climbed from 32 copies of the lowest tops. DFT tried 3 of the lowest paths, and a lower one may exist. Moves between sites and conformers are taken to be faster than the step. One calculator jumped between all these structures, which is the likely cause of any warning on its trajectory's energy.", "known_errors": ["Against 15 barriers of small molecules on Ru, Rh, Ir and NiAl, derived from measurements (three are those of functionals that match molecular beams, one of them RPBE), the mean absolute error was 0.41 eV (46% of the mean size) in rev-vdW-DF2, 0.50 (55%) in r²SCAN+rVV10, 0.35 (39%) in optB88-vdW and 0.16 (18%) in RPBE. On average rev-vdW-DF2 put the 7 from the gas 0.56 eV (77%) too low, the 5 splittings on the surface 0.29 eV (31%) too low and the 3 recombinations 0.28 eV (22%) too high. In rev-vdW-DF2, 29 differences between them of over 0.2 eV (0.87 on average) were 58% off, and 86% had the right sign. So rev-vdW-DF2 missed our pass mark (0.2 eV and 25%, with differences under 50% off and 85% right in sign). RPBE met it. Trends between faces are barely tested. No measured case had a halogen, a precursor or a large ligand, or was on Mo or a silicide.", "A random 162 steps were searched again on PET-MAD alone, about three times as hard and from another seed. In rev-vdW-DF2 its top was over 0.1 eV lower (about 14% of a typical barrier) in 24, and that much higher in 11. Only 10 of the lower ones were converged saddles that lead to the products, and those were at most 0.5 eV lower.", "As a test of the program alone, VASP made r²SCAN+rVV10 single points on the same structures for 1099 steps of smaller fragments without spin. Its barriers differed from our DFT code's by a mean 0.004 eV (0.6% of their mean size), and by at most 0.03."], "outcome": "The top is a saddle that was converged on DFT's forces, with a negative curvature along its mode. DFT relaxations from its two sides gave the structures before and after it. Those could stop at 0.05 eV/Å, so either may be a shelf and no true minimum. It's the highest point of a path of several stages, not all of which DFT followed.", "top_above_the_reactants_eV": {"rev-vdW-DF2": 1.35, "r²SCAN+rVV10": 1.52, "optB88-vdW": 1.41, "RPBE": 1.57, "range": "0.22 eV, 15% of their mean size (0.17 eV without RPBE)"}, "top_above_the_free_molecule_eV": {"rev-vdW-DF2": 0.14, "r²SCAN+rVV10": 0.15, "optB88-vdW": 0.16, "RPBE": 1.81, "range": "1.67 eV, 296% of their mean size (0.02 eV without RPBE)", "signs": "agree"}, "reaction_energy_eV": {"rev-vdW-DF2": -0.17, "r²SCAN+rVV10": -0.14, "optB88-vdW": -0.18, "RPBE": -0.1, "range": "0.08 eV, 54% of their mean size (0.04 eV without RPBE)", "signs": "agree"}, "rates": {"about": "By transition-state theory, at kT/h over the highest in free energy of the top and the two sides, with no tunnelling, diffusion or count of equivalent paths. Where two fragments meet, a constant is per site, and is to be multiplied by both coverages. The adsorbate's atoms vibrate harmonically on a rigid slab, with imaginary modes and those under 50 cm⁻¹ raised to that, which understates the entropy of what is loosely bound.", "°C": [200, 300, 400], "forward": {"rev-vdW-DF2_zero_point_change_to_the_top_eV": -0.1, "rev-vdW-DF2_prefactor_over_the_top_at_300_°C_per_s": "1.3e+13", "log10_rate_constant_per_s": {"rev-vdW-DF2": [-0.3, 2.2, 3.9], "r²SCAN+rVV10": [-2.1, 0.7, 2.6], "optB88-vdW": [-1.0, 1.6, 3.4], "RPBE": [-2.7, 0.2, 2.2], "range": [2.4, 2.0, 1.7], "range_without_RPBE": [1.8, 1.5, 1.3]}}, "backward": {"rev-vdW-DF2_zero_point_change_to_the_top_eV": -0.07, "rev-vdW-DF2_prefactor_over_the_top_at_300_°C_per_s": "7.5e+11", "log10_rate_constant_per_s": {"rev-vdW-DF2": [-3.6, -0.9, 1.0], "r²SCAN+rVV10": [-5.0, -2.1, 0.0], "optB88-vdW": [-4.3, -1.5, 0.5], "RPBE": [-5.2, -2.2, -0.1], "range": [1.6, 1.3, 1.1], "range_without_RPBE": [1.4, 1.2, 1.0]}}, "from_the_gas": {"about": "Of an ideal gas that is trapped at every collision, and then either leaves or takes this step, on 15 sites a nm².", "collisions_per_site_and_s_at_10_Pa": [5700.0, 5200.0, 4800.0], "log10_chance_per_collision": {"rev-vdW-DF2": [-7.2, -6.9, -6.6], "r²SCAN+rVV10": [-7.4, -7.0, -6.7], "optB88-vdW": [-7.4, -7.1, -6.8], "RPBE": [-25.0, -21.6, -19.1], "range": [17.8, 14.7, 12.5], "range_without_RPBE": [0.2, 0.2, 0.2]}}}, "in_rev-vdW-DF2": {"apart": {"cyclo[CH(SiCl3)CHCHCHCH]*": "C to 1 Si (×2)", "(Cp)*": "C to 1 Si", "SiCl3*": "Si to 1 Si"}, "along_the_path": {"before": {"eV_against_the_top_on_the_structures_mesh": -0.07, "parting_Si2–C5_Å": 2.07, "bonded": "Si to 1 Si; H to 1 Ti; C to 1 Si (×2)"}, "top": {"eV_against_the_top_on_the_structures_mesh": 0.0, "parting_Si2–C5_Å": 2.38, "bonded": "Si to 1 Si; H to 1 Ti; C to 1 Si (×2)"}, "after": {"eV_against_the_top_on_the_structures_mesh": -1.16, "parting_Si2–C5_Å": 4.09, "bonded": "Si to 1 Si; C to 1 Si"}}, "at_the_top": {"bonds_to_the_slab_Å": {"Si2–Si(s)": [2.52], "H6–Ti(s)": [2.04], "C7–Si(s)": [1.96], "C13–Si(s)": [2.15]}, "own_bonds_Å": {"Cl1–Si2": 2.15, "Si2–Cl3": 2.13, "Si2–Cl4": 2.1, "Si2–C5": 2.38, "C5–C7": 1.51, "C7–C9": 1.48, "C9–C11": 1.36, "C5–C13": 1.48, "C11–C13": 1.46}, "bader_charge_e": -1.16, "bader_charges_e": {"Cl1": -0.73, "Si2": 1.97, "Cl3": -0.71, "Cl4": -0.72, "C5": -0.21, "C7": -0.53, "C9": -0.03, "C11": -0.02, "C13": -0.33}, "work_function_eV": {"clean": 4.95, "with_it": 5.08}, "d_band_centre_of_the_bonded_atoms_when_clean_eV": 1.01, "largest_move_of_a_slab_atom_Å": 0.25, "wavenumbers_cm-1": "157i 34 40 62 88 102 104 133 145 171 185 209 222 244 334 370 423 497 530 602 716 750 776 805 848 898 922 976 989 1005 1039 1091 1139 1212 1251 1333 1504 2677 2996 3022 3108 3127", "structure_Å": "Cl1 0.00 0.00 2.54; Si2 -2.03 0.63 2.21; Cl3 -2.97 -1.19 2.80; Cl4 -2.10 2.02 3.78; C5 -4.15 1.38 1.45; H6 -3.77 0.72 0.63; C7 -4.07 2.89 1.42; H8 -3.10 3.34 1.65; C9 -5.21 3.32 2.27; H10 -5.36 4.35 2.59; C11 -6.02 2.26 2.57; H12 -6.93 2.31 3.16; C13 -5.51 1.04 1.94; H14 -5.66 0.07 2.43; Si(s) -1.64 0.84 -0.28; Ti(s) -4.24 0.60 -1.35; Si(s) -4.49 3.15 -0.48; Si(s) -6.60 0.63 0.14"}}, "notes": ["cyclo[CH(SiCl3)CHCHCHCH]* is taken as it lands from the gas, with no full bond from its Si to the slab. A form with one may be much lower, and may be the one in which it lands on another face.", "In RPBE the reactant lies above the free molecule at this structure, so that method's rates here mean little."], "run_times": ["a search for a fragment's poses with the learned potential PET-MAD (104 atoms): 733 s on 16 vCPUs (AMD EPYC).", "a search for a step's saddles with the learned potential PET-MAD (104 atoms): 2,502 s on 16 vCPUs (AMD EPYC).", "rev-vdW-DF2 search for a saddle and its ends in our DFT code, with the learned potential PET-MAD choosing the steps, 2 runs (104 atoms): 504 to 1,595 s each on 16 vCPUs (AMD EPYC).", "rev-vdW-DF2 relaxation of a slab in our DFT code (90 atoms): 52 s on 16 vCPUs (Intel Xeon).", "rev-vdW-DF2 single point on a slab in our DFT code, with a search for lower electronic states, 3 runs (90 to 104 atoms): 22 to 738 s each on 16 vCPUs (AMD EPYC, Intel Xeon).", "r²SCAN+rVV10 single point on a slab in our DFT code, with a search for lower electronic states, 2 runs (90 to 104 atoms): 124 to 398 s each on 16 vCPUs (AMD EPYC, Intel Xeon).", "optB88-vdW single point on a slab in our DFT code, with a search for lower electronic states, 2 runs (90 to 104 atoms): 62 to 68 s each on 16 vCPUs (AMD EPYC, Intel Xeon).", "RPBE single point on a slab in our DFT code, with a search for lower electronic states, 2 runs (90 to 104 atoms): 38 to 126 s each on 16 vCPUs (AMD EPYC, Intel Xeon).", "searches for saddles and their ends with a learned potential, and not DFT (104 atoms): 28 s on one shared H100.", "rev-vdW-DF2 force constants of an adsorbate by finite differences in our DFT code, 3 runs (104 atoms): 705 to 949 s each on 16 vCPUs (AMD EPYC, Intel Xeon)."]}